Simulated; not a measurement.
{"formula": "SrAgAuSn2", "space_group": "I-4m2", "property": "relaxed structure and formation energy", "method": {"name": "r²SCAN", "program": "dft", "known_error": "On alloys and other crystals with few anions or none in our tests, it missed measured formation enthalpies by 0.05 eV per atom and volumes by 1.5% on average. Its competing phases and elements may have used any of our builds. Put on one zero, their energies agreed within 0.13 meV per atom in nine of ten, but about one magnetic run in fifty ended in another state."}, "notes": ["A learned potential took the relaxation's first steps, and DFT finished it. No distortion of lower symmetry was looked for, except any that an order of spins or orbitals brings, so the crystal may be unstable against one.", "The values with spin–orbit coupling rest on a further run, with no atom moved. All the others leave it out.", "The hull is built from a list of measured and predicted phases of these elements, in the same method. Most of those were relaxed by a learned potential and then loosely by DFT, which in a few left the potential's cell as it was.", "In our tests the cohesive energies of 22 transition metals missed by 0.4 eV per atom on average, and a compound carries its elements' errors in proportion.", "The states at the Fermi level are averaged over about 0.1 eV.", "The formation energy is relative to fcc Sr (ferromagnetic in r²SCAN, unlike the real metal; the moments lower that metal by about 8 meV per Sr atom), fcc Ag, fcc Au and grey Sn.", "Our list of phases has no other structure of this formula, so none was compared.", "r²SCAN puts grey tin, the reference for Sn, about 0.1 eV per atom too far below white tin, the metal (against the real difference in Mehl et al., arXiv:2010.07168). So a metal's formation energy can be about 0.1 eV too high for each Sn atom, as our fit to measured intermetallics also finds, with a wide scatter. That changes its energy above the hull only where elemental Sn is a competing phase."], "structure": {"cell": {"a": 4.73, "c": 11.407}, "sites": [["Sr", "2a", 0, 0, 0], ["Ag", "2c", 0, 0.5, 0.25], ["Au", "2d", 0, 0.5, 0.75], ["Sn", "4e", 0, 0, 0.3757]], "relaxed_in": "r²SCAN", "before_relaxation": {"source": "a calculated one from the Alexandria database", "space_group": "I-4m2", "cell": {"a": 4.79, "c": 11.429}, "sites": [["Sr", "2a", 0, 0, 0], ["Ag", "2c", 0, 0.5, 0.25], ["Au", "2d", 0, 0.5, 0.75], ["Sn", "4e", 0, 0, 0.3755]]}}, "values": {"formation_energy_eV_per_atom": -0.468, "energy_above_hull_meV_per_atom": 21, "cohesive_energy_eV_per_atom": 3.39, "band_gap_eV": 0.0, "states_at_fermi_level_per_eV_per_atom": 0.31, "unenhanced_sommerfeld_coefficient_mJ_per_K2_per_mol_of_atoms": 0.73, "density_g_per_cm3": 8.2, "volume_Å3_per_atom": 25.52, "magnetic_order": "none", "formation_energy_with_spin_orbit_eV_per_atom": -0.471, "band_gap_with_spin_orbit_eV": 0.0, "states_at_fermi_level_with_spin_orbit_per_eV_per_atom": 0.31, "dimensions_of_bonding": 3, "is_polar": false, "nearest_neighbours_Å": {"Ag–Sn": 2.77, "Au–Sn": 2.77, "Sr–Sn": 3.63}, "neighbours": {"Sr": "8 Sn at 3.63 Å, 4 Ag at 3.70 Å and 4 Au at 3.70 Å [2 more Sn at 4.29 Å]", "Ag": "4 Sn at 2.77 Å, 4 Au at 3.34 Å and 4 Sr at 3.70 Å", "Au": "4 Sn at 2.77 Å, 4 Ag at 3.34 Å and 4 Sr at 3.70 Å", "Sn": "2 Ag at 2.77 Å, 2 Au at 2.77 Å, 1 Sn at 2.84 Å and 4 Sr at 3.63 Å [1 more Sr at 4.29 Å]"}, "lowest_mixture_of_other_formulas": [{"formula": "Sr2AgAu3Sn4", "space_group": "P-4m2", "share_of_atoms": 0.667, "formation_energy_eV_per_atom": -0.542, "structure_is_from": "Alexandria"}, {"formula": "SrAg2Sn2", "space_group": "I4/mmm", "share_of_atoms": 0.333, "formation_energy_eV_per_atom": -0.381, "structure_is_from": "the Materials Project"}], "energy_above_that_mixture_meV_per_atom": 21}, "notes_on_the_results": {"notes": ["No lower state came from starting with parallel spins."]}, "run_times": {"relaxation_and_ground_state": ["The learned potential PET-MAD, first guess at the structure, which DFT may not use (5 atoms): 16 s on 4 vCPUs (AMD EPYC).", "r²SCAN single point, 5 runs (5 atoms): from 8 s (243 k-points, light settings) to 15 s (864 k-points) on 4 vCPUs (AMD EPYC), summing to 53 s.", "r²SCAN relaxation (5 atoms, 288 k-points, 5 steps): 15 s on 4 vCPUs (AMD EPYC).", "r²SCAN single point with band energies (5 atoms, 400 k-points, bands at 153 k-points): 23 s on 4 vCPUs (AMD EPYC).", "r²SCAN single point with density of states (5 atoms, 147 k-points, 1,176-point k-mesh for the density of states): 20 s on 4 vCPUs (AMD EPYC).", "r²SCAN+SOC single point with density of states (5 atoms, 147 k-points, 1,176-point k-mesh for the density of states): 15 s on 16 vCPUs (AMD EPYC).", "Together these used 12 vCPU-minutes."]}}